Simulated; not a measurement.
{"formula": "MgAl2Br8", "space_group": "C2/c", "property": "relaxed structure and formation energy", "method": {"name": "r²SCAN+rVV10", "program": "dft", "known_error": "On crystals of molecules or chains in our tests, it missed measured formation enthalpies by 0.07 eV per atom and volumes by 3% on average. Its competing phases and elements may have used any of our builds. Put on one zero, their energies agreed within 0.13 meV per atom in nine of ten, but about one magnetic run in fifty ended in another state."}, "notes": ["The hull is built from a list of measured and predicted phases of these elements, in the same method. Most of those were relaxed by a learned potential and then loosely by DFT, which in a few left the potential's cell as it was.", "A label such as Br1 counts that element's sites, in the structure's order.", "The formation energy is relative to hcp Mg, fcc Al and solid Br₂.", "Our list of phases has no other structure of this formula, so none was compared.", "The gap of a halide in r²SCAN+rVV10 is typically 25 to 35% too narrow, by our tests."], "caution": "Some of these results are doubtful; see the notes after them.", "structure": {"cell": {"a": 18.106, "b": 7.96, "c": 12.368, "beta": 131.67}, "sites": [["Mg", "4e", 0, -0.0073, 0.25], ["Al", "8f", 0.0881, 0.2547, 0.533], ["Br", "8f", 0.0729, 0.2327, 0.19], ["Br", "8f", 0.0898, 0.2547, 0.7239], ["Br", "8f", 0.1598, 0.0115, 0.5302], ["Br", "8f", 0.1661, 0.4887, 0.5514]], "relaxed_in": "r²SCAN+rVV10", "before_relaxation": {"source": "a calculated one from the Alexandria database", "space_group": "C2/c", "cell": {"a": 18.993, "b": 9.239, "c": 12.451, "beta": 127.72}, "sites": [["Mg", "4e", 0, 0.0135, 0.25], ["Al", "8f", 0.0817, 0.2346, 0.5302], ["Br", "8f", 0.0644, 0.2176, 0.1734], ["Br", "8f", 0.0832, 0.2103, 0.7201], ["Br", "8f", 0.1475, 0.0297, 0.5093], ["Br", "8f", 0.1518, 0.4437, 0.552]]}}, "values": {"formation_energy_eV_per_atom": -1.375, "energy_above_hull_meV_per_atom": 0, "cohesive_energy_eV_per_atom": 3.3, "band_gap_eV": 4.62, "gap_is_direct": false, "least_direct_gap_eV": 4.63, "density_g_per_cm3": 3.58, "volume_Å3_per_atom": 30.26, "magnetic_order": "none", "dimensions_of_bonding": 1, "is_polar": false, "nearest_neighbours_Å": {"Al–Br": 2.26, "Mg–Br": 2.66}, "neighbours": {"Mg": "6 Br (2 at 2.66, 2 at 2.69 and 2 at 2.71 Å) [MgBr₆ octahedron, angles 85 to 96°]", "Al": "4 Br (1 at 2.26, 1 at 2.33 and 2 at 2.34 Å) [AlBr₄ tetrahedron, angles 101 to 113°]", "Br1": "1 Al at 2.33 Å and 1 Mg at 2.69 Å", "Br2": "1 Al at 2.34 Å and 1 Mg at 2.71 Å", "Br3": "1 Al at 2.34 Å and 1 Mg at 2.66 Å", "Br4": "1 Al at 2.26 Å"}, "shortest_distances_of_other_pairs_Å": {"Mg–Al": 3.42}, "lowest_mixture_of_other_formulas": [{"formula": "AlBr3", "space_group": "C2/m", "share_of_atoms": 0.727, "formation_energy_eV_per_atom": -1.246, "structure_is_by_analogy": true}, {"formula": "MgBr2", "space_group": "P-3m1", "share_of_atoms": 0.273, "formation_energy_eV_per_atom": -1.71, "structure_is_from": "the Materials Project"}], "energy_above_that_mixture_meV_per_atom": -2}, "notes_on_the_results": {"notes": ["DFT reaches this structure both by itself and after a learned potential has taken the relaxation's first steps. No distortion of lower symmetry was looked for, except any that an order of spins or orbitals brings, so the crystal may be unstable against one.", "The crystal's relaxation moved far from the starting structure.", "Through its 6 Br, Mg shares edges with 2 Al, and corners with 2 Al. Through its 4 Br, Al shares an edge with 1 Mg, and a corner with 1 Mg.", "The strongest bonds, judged by their lengths, form chains, and the shortest contact between those is Br–Br at 3.81 Å.", "The AlBr₃ in the mixture lies 26 meV per atom below a measured form, which is in space group P2_1/c (COD 1557154).", "No moments survive from a start with parallel spins.", "The band gap is indirect, from a point near k = (0.08, 0.27, 0.04) to Γ. At their nearest, the two edges' k-points lie 0.22 Å⁻¹ apart. The least direct gap lies at Γ. Here k is in the reciprocal axes of the conventional cell."]}, "run_times": {"relaxation_and_ground_state": ["The learned potential PET-MAD, first guess at the structure, which DFT may not use (22 atoms): 14 s on 4 vCPUs (AMD EPYC).", "r²SCAN+rVV10 single point, 2 runs (22 atoms, spin-polarised): 9 s (18 k-points) and 12 s (16 k-points) on 16 vCPUs (Intel Xeon).", "r²SCAN+rVV10 relaxation, 4 runs (22 atoms): from 10 s (16 k-points, 4 steps) to 19 s (12 k-points, 7 steps) on 16 vCPUs (Intel Xeon), summing to 60 s.", "r²SCAN+rVV10 single point with band energies, 3 runs (22 atoms, 18 k-points): from 11 s (bands at 15 k-points) to 23 s (bands at 47 k-points) on 16 vCPUs (Intel Xeon), summing to 49 s.", "Together these used 36 vCPU-minutes."]}}